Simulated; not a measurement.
{"property": "formation energy and charge levels of a defect in a 2D semiconductor or insulator", "host": "monolayer WS₂ (2H)", "formula": "WS2", "defect": "Cl on a site of S beside Cl on a site of S across the layer", "symbol": "Cl_S–Cl_S(across)", "series": ["Atoms on a site of S, beside another of the same across the layer, in monolayer WS₂, with what is put in changing", "Monolayers with Cl on the site of an anion beside Cl on the site of an anion across the layer, with the host changing"], "method": "Plane-wave PAW DFT in our DFT code, on a free-standing monolayer that repeats only in its plane, with no symmetry and no vibrations. r²SCAN+rVV10 made 72 rough relaxations in a cell of 48 sites at one k-point, from different sites, remade bonds, random moves and net spins, and from the lowest neutral shapes among 120 relaxations in the learned potential PET-MAD and in another. r²SCAN+rVV10 relaxed the lowest few at each charge in the main cell of 108 sites at Γ, and HSE06, which has no dispersion here, relaxed the lowest few of those, and each charge's shape at the next. r²SCAN+rVV10 also tried HSE06's lowest. rev-vdW-DF2 relaxed only r²SCAN+rVV10's lowest, or failing that HSE06's. Each of these three functionals has its own lattice, which is held. Forces were brought under 0.025 eV/Å. The charges from −2 to +2 were tried. The screened hybrid is a single point on HSE06's structure. It is r²SCAN with a share of exact exchange that follows the sheet's calculated screening, from 7% at short range to 100% at long range. Spin–orbit coupling is only in the values that name it, which are single points with any moment along the normal. Each listed charge's lowest state in the main cell was tested by our DFT code's search for lower electronic states. A charged cell is corrected to a lone defect by our own form of the dielectric-slab correction (after Komsa and others, Phys. Rev. X 4, 031044), with r²SCAN+rVV10's static polarisabilities and the far atoms' potentials.", "lab_check_and_known_error": "This kind missed its lab check for levels, sites and ionisation energies, and passed it for the type of doping. The levels were measured by tunnelling in Mo and W dichalcogenides on substrates, while these sheets are free, and are themselves uncertain by 0.1 to 0.35 eV. With spin–orbit shifts added, HSE06's one-electron levels missed 21 measured depths by 0.30 eV on average (14% of the gap, against a mark of 10%), mostly by being shallower, and ordered 87% of clearly different pairs rightly. Its charge transition levels missed 12 by 0.29 eV (15%), the screened hybrid's by 0.27 (14%), and both ordered only 55% rightly. HSE06 had the measured type of doping in 24 of 26 cases, and the site, shape or spin in 10 of 14, some of them measured on thicker crystals, and two hosts' ionisation energies missed by 3% on average. Before doubtful measurements were set aside those were 25 of 29, 10 of 15 and, for three hosts, 6%. No formation energy was checked against a measurement. In r²SCAN+rVV10, and mostly in Mo and W dichalcogenides, a cell about twice as large moved formation energies and levels by 0.02 eV on average (under 1% of the mean energy or gap), though a shallow carrier's can move by 0.2. In that functional VASP repeated 49 formation energies to 0.02 eV on average (0.7% of their mean size), and 99 levels to under 0.01 eV (0.3% of the gap). In 59 cases from across this kind, a search with three times the starts found an HSE06 state that was over 0.1 eV lower (4% of a typical gap) at 10 of 195 charges, by up to 0.85 eV, though at none in a Mo or W dichalcogenide.", "definitions": "A defect counts as named while its guests stay near their sites and no other atom leaves its own by most of a bond. Other defects of the same atoms, such as swaps, weren't searched in full. Charge transition levels are thermodynamic, between the lowest shapes and spins found at each charge, and include the weakly screened energy of charging a sheet in vacuum. Of the band gaps, only the screened hybrid's and G₀W₀'s have that energy too, so a level just beyond another method's edge (a negative depth) can be inside a free sheet's gap. The screened hybrid's depths can be a few tenths of an eV too large, as its gap is mostly wider than G₀W₀'s and lacks spin–orbit coupling. A substrate or a dielectric would narrow the gap, and make donors and acceptors shallower. A carrier spreads over the cell if its mean weight on the outer half of the atoms is over 60% of that on all. A charge that is only such a carrier isn't counted, and a method that doesn't hold a charge has no value for its levels. A defect that is positive at mid-gap acts as a donor, and one that is negative as an acceptor, while a neutral one may still be a deep trap. There two charges are given where a level lies within 0.1 eV, and a neutral defect's spread carrier counts as given up. The screening length is 2π times the in-plane polarisability. One-electron levels are Kohn–Sham eigenvalues above that method's valence band, aligned by the far atoms with no charge correction. They're among the ten bands on either side of the last filled one, less those that spread over the cell. Without spin or spin–orbit coupling each holds two electrons. HSE06's solid reservoirs have r²SCAN+rVV10's cells, which are scaled to its own minimum unless they hold layers, chains or molecules. In a limit that is rich in one of the host's elements, the monolayer sets the other's, and no further compound is considered. A method in which the monolayer is unstable against its elements has no such limits. Heights count from the bent sheet, and nearest atoms are in Å from the defect's middle, with z along the normal. Moments are Hirshfeld's. A small v is a vacancy.", "notes": ["Cl_S–Cl_S(across)(-1) is counted, in r²SCAN+rVV10 and the runs that start from it, with another shape. There: One Cl lies 0.59 Å outwards and 0.21 Å sideways from a site of S, with 3 W at 2.58 (×2) and 3.05 Å. One Cl lies 0.34 Å outwards and 0.07 Å sideways from a site of S, with 3 W at 2.47, 2.58 and 2.60 Å. The two sites are 3.12 Å apart, one above the other. Of the host's atoms, these have drawn together: W–W from 3.17 to 2.78 Å. The Cl and the other Cl are 4.07 Å apart.", "In HSE06 the level to the charge -2 lies well inside the conduction band, and isn't listed."], "host_values": {"lattice_constants_Å": {"HSE06": [3.159], "r²SCAN+rVV10": [3.17], "rev-vdW-DF2": [3.173]}, "bonds_in_HSE06_Å": {"W–S": [2.4]}, "band_gap_eV": {"HSE06": 2.36, "screened hybrid": 2.93, "r²SCAN+rVV10": 1.97, "rev-vdW-DF2": 1.86, "r²SCAN+rVV10 with spin–orbit coupling": 1.71, "G₀W₀ from r²SCAN, on HSE06's structure": 2.7}, "valence_band_from_the_vacuum_eV": {"HSE06": -6.11, "screened hybrid": -6.43, "r²SCAN+rVV10": -5.95, "rev-vdW-DF2": -5.93, "r²SCAN+rVV10 with spin–orbit coupling": -5.72}, "static_screening_length_in_r²SCAN+rVV10_Å": 37.7, "formation_energy_eV_per_formula_unit": {"HSE06": -2.74, "r²SCAN+rVV10": -2.55, "rev-vdW-DF2": -2.49}}, "formation_energy_when_neutral_eV": {"from Cl₂ gas and α-S": {"HSE06": 3.44, "r²SCAN+rVV10": 2.64, "rev-vdW-DF2": 2.57}, "on the two limits": "They are lower bounds, since a guest's own compounds with the host's elements may form first, which can raise them by several eV.", "W-rich, with Cl from Cl₂ gas": {"HSE06": 0.7, "r²SCAN+rVV10": 0.09, "rev-vdW-DF2": 0.08}, "S-rich, with Cl from Cl₂ gas": {"HSE06": 3.44, "r²SCAN+rVV10": 2.64, "rev-vdW-DF2": 2.57}}, "energy_to_part_it_into_its_two_neutral_defects_eV": {"HSE06": 0.19, "r²SCAN+rVV10": 0.35, "rev-vdW-DF2": 0.52}, "charge_with_the_Fermi_level_at_mid_gap": {"HSE06": "+1", "screened hybrid": "+1 or 0", "r²SCAN+rVV10": "+1 or 0", "rev-vdW-DF2": "0"}, "charges_stable_within_the_gap": {"HSE06": [2, 1, 0, -1], "screened hybrid": [2, 1, 0, -1]}, "charge_transition_levels": [{"transition": "(+2/+1)", "from_the_vacuum_eV": {"HSE06": -5.67, "screened hybrid": -5.71, "r²SCAN+rVV10": -5.71, "rev-vdW-DF2": -5.76, "r²SCAN+rVV10 with spin–orbit coupling": -5.74}, "above_the_valence_band_eV": {"HSE06": 0.45, "screened hybrid": 0.72, "r²SCAN+rVV10": 0.24, "rev-vdW-DF2": 0.17, "r²SCAN+rVV10 with spin–orbit coupling": -0.02}, "below_the_conduction_band_eV": {"HSE06": 1.92, "screened hybrid": 2.21, "r²SCAN+rVV10": 1.73, "rev-vdW-DF2": 1.69, "r²SCAN+rVV10 with spin–orbit coupling": 1.73}}, {"transition": "(+1/0)", "from_the_vacuum_eV": {"HSE06": -4.8, "screened hybrid": -4.9, "r²SCAN+rVV10": -4.98, "rev-vdW-DF2": -5.21, "r²SCAN+rVV10 with spin–orbit coupling": -4.97}, "above_the_valence_band_eV": {"HSE06": 1.32, "screened hybrid": 1.53, "r²SCAN+rVV10": 0.98, "rev-vdW-DF2": 0.72, "r²SCAN+rVV10 with spin–orbit coupling": 0.75}, "below_the_conduction_band_eV": {"HSE06": 1.04, "screened hybrid": 1.4, "r²SCAN+rVV10": 1.0, "rev-vdW-DF2": 1.15, "r²SCAN+rVV10 with spin–orbit coupling": 0.96}}, {"transition": "(0/-1)", "caution": "Some of these results are doubtful; see the notes after them.", "from_the_vacuum_eV": {"HSE06": -4.04, "screened hybrid": -4.04, "r²SCAN+rVV10": -4.03, "rev-vdW-DF2": -4.09, "r²SCAN+rVV10 with spin–orbit coupling": -4.04}, "above_the_valence_band_eV": {"HSE06": 2.08, "screened hybrid": 2.39, "r²SCAN+rVV10": 1.92, "rev-vdW-DF2": 1.84, "r²SCAN+rVV10 with spin–orbit coupling": 1.68}, "below_the_conduction_band_eV": {"HSE06": 0.28, "screened hybrid": 0.54, "r²SCAN+rVV10": 0.05, "rev-vdW-DF2": 0.02, "r²SCAN+rVV10 with spin–orbit coupling": 0.03}, "notes_on_the_results": {"caution": ["At the charge -1, r²SCAN+rVV10 has another shape or spin than HSE06, and rev-vdW-DF2 starts from that."]}}], "agreement_of_the_methods": "HSE06, r²SCAN+rVV10 and rev-vdW-DF2 agree on the sign of the formation energy from the elements, and span 0.87 eV, or 25% of the largest. HSE06, screened hybrid, r²SCAN+rVV10 and rev-vdW-DF2 disagree on its charge at mid-gap, though a level lies close to there. From the vacuum, the 4 functionals' (+2/+1) levels span 0.09 eV, or 4% of HSE06's gap. From the vacuum, the 4 functionals' (+1/0) levels span 0.41 eV, or 17% of HSE06's gap. From the vacuum, the 4 functionals' (0/-1) levels span 0.06 eV, or 3% of HSE06's gap.", "states": [{"charge": 2, "method": "HSE06", "net_spin_μB": 0, "structure": "One Cl lies on a site of S, with 3 W at 2.45 Å. One Cl lies on a site of S, with 3 W at 2.45 Å. The two sites are 3.12 Å apart, one above the other. The Cl and the other Cl are 3.16 Å apart.", "Bader_charges_e": ["Cl -0.53", "Cl -0.53"], "one_electron_levels_in_the_gap_eV": {"HSE06": ["1.84 (×2): empty, 63% on W, 28% on S, 9% on Cl", "2.23: empty, 54% on W, 34% on S, 12% on Cl"], "r²SCAN+rVV10 with spin–orbit coupling": ["1.06 (×2): empty", "1.26 (×2): empty", "1.45 (×2): empty"]}, "charge_correction_eV": 3.17, "nearest_atoms": ["Cl 0.00 0.00 1.58", "Cl 0.00 0.00 -1.58", "W -1.62 0.94 0.00", "W 0.00 -1.87 0.00", "W 1.62 0.94 0.00", "S -1.60 2.74 -1.56", "S 1.60 2.74 -1.56", "S -3.17 0.01 -1.56", "S -1.60 2.74 1.56", "S 1.57 -2.75 1.56", "S 1.57 -2.75 -1.56", "S 3.17 0.01 1.56", "S 3.17 0.01 -1.56", "S 1.60 2.74 1.56", "S -3.17 0.01 1.57", "S -1.57 -2.75 1.57", "S -1.57 -2.75 -1.56"]}, {"charge": 1, "method": "HSE06", "net_spin_μB": 1, "structure": "One Cl lies 0.05 Å outwards from a site of S, with 3 W at 2.46 and 2.49 (×2) Å. One Cl lies 0.05 Å outwards from a site of S, with 3 W at 2.46 and 2.49 (×2) Å. The two sites are 3.12 Å apart, one above the other. The Cl and the other Cl are 3.22 Å apart.", "largest_moments_μB": ["W 0.38", "W 0.37", "W -0.09"], "Bader_charges_e": ["Cl -0.55", "Cl -0.55"], "one_electron_levels_in_the_gap_eV": {"HSE06": ["1.25: up, filled, 63% on W, 28% on S, 9% on Cl", "2.03: up, empty, 68% on W, 26% on S, 7% on Cl", "2.33: up, empty, 61% on W, 30% on S, 8% on Cl", "2.12: down, empty, 68% on W, 26% on S, 5% on Cl", "2.27: down, empty, 63% on W, 31% on S, 6% on Cl", "2.35: down, empty, 64% on W, 29% on S, 7% on Cl"], "r²SCAN+rVV10 with spin–orbit coupling": ["1.07: filled", "1.37: empty", "1.41: empty", "1.58 (×2): empty", "1.62: empty"]}, "charge_correction_eV": 0.81, "nearest_atoms": ["Cl 0.00 0.00 1.61", "Cl 0.00 0.00 -1.61", "W 0.00 -1.87 0.00", "W -1.68 0.89 0.00", "W 1.68 0.90 0.00", "S -1.60 2.73 1.55", "S -1.60 2.73 -1.55", "S 1.57 -2.75 1.56", "S 1.57 -2.75 -1.56", "S 1.60 2.73 -1.56", "S -1.58 -2.75 1.56", "S -1.58 -2.75 -1.56", "S 1.60 2.73 1.56", "S 3.19 -0.01 1.58", "S 3.19 -0.01 -1.58", "S -3.19 -0.01 1.59", "S -3.19 -0.01 -1.59"], "next_states_found": [{"higher_by_eV": {"HSE06": 0.24}, "net_spin_μB": 1, "structure": "One Cl lies 0.21 Å outwards from a site of S, with 3 W at 2.49 Å. One Cl lies 0.21 Å outwards from a site of S, with 3 W at 2.49 Å. The two sites are 3.12 Å apart, one above the other. The Cl and the other Cl are 3.54 Å apart."}]}, {"charge": 0, "method": "HSE06", "net_spin_μB": 0, "structure": "One Cl lies 0.35 Å outwards from a site of S, with 3 W at 2.54 Å. One Cl lies 0.35 Å outwards from a site of S, with 3 W at 2.54 Å. The two sites are 3.12 Å apart, one above the other. The Cl and the other Cl are 3.82 Å apart.", "Bader_charges_e": ["Cl -0.52", "Cl -0.52"], "one_electron_levels_in_the_gap_eV": {"HSE06": ["1.10: filled, 60% on W, 28% on S, 12% on Cl", "2.07 (×2): empty, 61% on W, 31% on S, 9% on Cl"], "r²SCAN+rVV10 with spin–orbit coupling": ["0.76 (×2): filled", "1.28 (×2): empty", "1.55 (×2): empty"]}, "nearest_atoms": ["Cl 0.00 0.00 1.91", "Cl 0.00 0.00 -1.91", "W 0.00 -1.67 0.00", "W -1.45 0.84 0.00", "W 1.45 0.84 0.00", "S 3.12 0.04 1.54", "S -1.59 2.68 1.54", "S -1.59 2.68 -1.54", "S 1.53 -2.72 1.54", "S 1.53 -2.72 -1.54", "S 3.12 0.04 -1.54", "S 1.59 2.68 1.54", "S 1.59 2.68 -1.54", "S -3.12 0.04 1.54", "S -3.12 0.04 -1.54", "S -1.53 -2.72 1.54", "S -1.53 -2.72 -1.54"], "next_states_found": [{"higher_by_eV": {"HSE06": 0.12}, "net_spin_μB": 2, "structure": "One Cl lies 0.08 Å outwards from a site of S, with 3 W at 2.52 Å. One Cl lies 0.08 Å outwards from a site of S, with 3 W at 2.52 Å. The two sites are 3.12 Å apart, one above the other. The Cl and the other Cl are 3.28 Å apart."}, {"higher_by_eV": {"HSE06": 0.2}, "net_spin_μB": 2, "structure": "One Cl lies 0.28 Å outwards from a site of S, with 3 W at 2.50 and 2.56 (×2) Å. One Cl lies 0.28 Å outwards from a site of S, with 3 W at 2.50 and 2.56 (×2) Å. The two sites are 3.12 Å apart, one above the other. The Cl and the other Cl are 3.67 Å apart."}]}, {"charge": -1, "method": "HSE06", "net_spin_μB": 1, "structure": "One Cl lies 0.50 Å outwards and 0.23 Å sideways from a site of S, with 3 W at 2.48, 2.56 and 3.03 Å. One Cl lies 0.51 Å outwards and 0.24 Å sideways from a site of S, with 3 W at 2.48, 2.57 and 3.04 Å. The two sites are 3.12 Å apart, one above the other. The Cl and the other Cl are 4.17 Å apart.", "largest_moments_μB": ["W 0.44", "W 0.44", "W -0.07"], "Bader_charges_e": ["Cl -0.56", "Cl -0.56"], "one_electron_levels_in_the_gap_eV": {"HSE06": ["0.80: up, filled, 61% on W, 25% on S, 13% on Cl", "1.08: up, filled, 62% on W, 29% on S, 9% on Cl", "1.06: down, filled, 62% on W, 26% on S, 12% on Cl", "2.15: down, empty, 62% on W, 32% on S, 6% on Cl"], "r²SCAN+rVV10 with spin–orbit coupling": ["0.67: filled", "0.83: filled", "1.11: filled", "1.47: empty"]}, "charge_correction_eV": 0.79, "nearest_atoms": ["Cl -0.23 0.00 2.07", "Cl 0.23 0.00 -2.07", "W -0.01 -1.50 0.00", "W 1.56 0.91 -0.20", "W -1.57 0.92 0.20", "S 1.50 -2.65 -1.55", "S -1.50 -2.65 1.55", "S 3.22 0.08 -1.66", "S -3.23 0.08 1.66", "S 1.59 2.69 1.46", "S -1.60 2.69 -1.46", "S 1.53 -2.60 1.49", "S -1.54 -2.60 -1.50", "S 3.09 0.10 1.46", "S -3.10 0.10 -1.46", "S -1.58 2.83 1.63", "S 1.58 2.83 -1.62"], "next_states_found": [{"higher_by_eV": {"HSE06": 0.02}, "net_spin_μB": 1, "structure": "One Cl lies 0.58 Å outwards and 0.23 Å sideways from a site of S, with 3 W at 2.57 (×2) and 3.08 Å. One Cl lies 0.33 Å outwards and 0.09 Å sideways from a site of S, with 3 W at 2.45, 2.57 and 2.59 Å. The two sites are 3.12 Å apart, one above the other. Of the host's atoms, these have drawn together: W–W from 3.16 to 2.76 Å. The Cl and the other Cl are 4.05 Å apart."}]}], "lowest_neutral_shapes_of_the_search": [{"method": "r²SCAN+rVV10, roughly, in the small cell", "above_the_lowest_eV": 0.0, "net_spin_μB": 0, "structure": "One Cl lies 0.37 Å outwards from a site of S, with 3 W at 2.55 (×2) and 2.57 Å. One Cl lies 0.37 Å outwards from a site of S, with 3 W at 2.55 (×2) and 2.57 Å. The two sites are 3.12 Å apart, one above the other. The Cl and the other Cl are 3.86 Å apart."}, {"method": "r²SCAN+rVV10, roughly, in the small cell", "above_the_lowest_eV": 0.0, "net_spin_μB": 0, "structure": "One Cl lies 0.55 Å outwards and 0.29 Å sideways from a site of S, with 3 W at 2.57 (×2) and 3.08 Å. One Cl lies 0.23 Å outwards from a site of S, with 3 W at 2.44 and 2.51 (×2) Å. The two sites are 3.12 Å apart, one above the other. The Cl and the other Cl are 3.92 Å apart."}, {"method": "r²SCAN+rVV10, roughly, in the small cell", "above_the_lowest_eV": 0.2, "net_spin_μB": 2, "structure": "One Cl lies 0.09 Å outwards from a site of S, with 3 W at 2.52 Å. One Cl lies 0.08 Å outwards from a site of S, with 3 W at 2.52 Å. The two sites are 3.12 Å apart, one above the other. The Cl and the other Cl are 3.29 Å apart."}], "run_times": ["r²SCAN+rVV10 single point in our DFT code (48 atoms): 13 s on 4 vCPUs (AMD EPYC).", "r²SCAN+rVV10 rough relaxations of the search, up to eight in turn, in our DFT code, 20 runs (48 atoms): 34 to 922 s each on 4 vCPUs (AMD EPYC, Intel Xeon).", "relaxations with a learned potential, and not DFT (48 atoms): 11 s on one shared H100.", "relaxations with the learned potential PET-MAD, and not DFT (48 atoms): 112 s on 16 vCPUs (AMD EPYC).", "r²SCAN+rVV10 single point in our DFT code, 7 runs (108 atoms): 21 to 173 s each on 16 vCPUs (AMD EPYC, Intel Xeon).", "r²SCAN+rVV10 relaxation in our DFT code, 12 runs (108 atoms): 63 to 640 s each on 16 vCPUs (AMD EPYC, Intel Xeon).", "HSE06 single point in our DFT code (108 atoms): 15 s on one H200.", "HSE06 relaxation in our DFT code, 14 runs (108 atoms): 12 to 33 s each on one H100.", "HSE06 search for a lower electronic state in our DFT code, 7 runs (108 atoms): 31 to 54 s each on one H100.", "r²SCAN+rVV10 search for a lower electronic state in our DFT code, 6 runs (108 atoms): 241 to 488 s each on 16 vCPUs (AMD EPYC, Intel Xeon).", "screened hybrid single point in our DFT code (108 atoms): 20 s on one H200.", "screened hybrid single point with a search for a lower electronic state in our DFT code, 5 runs (108 atoms): 29 to 84 s each on one H100.", "rev-vdW-DF2 single point in our DFT code (108 atoms): 19 s on 16 vCPUs (AMD EPYC).", "rev-vdW-DF2 relaxation with a search for a lower electronic state in our DFT code, 5 runs (108 atoms): 72 to 248 s each on 16 vCPUs (AMD EPYC, AMD EPYC 9755, Intel Xeon).", "r²SCAN+rVV10 spin–orbit single point in our DFT code (108 atoms): 9 s on one H200.", "r²SCAN+rVV10 spin–orbit single point with a search for a lower electronic state in our DFT code, 5 runs (108 atoms): 16 to 35 s each on one H100."]}